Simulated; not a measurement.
{"material": "V₃Pt on Ge(111)", "family": "metallic compounds on silicon and germanium", "design": {"semiconductor": "Ge", "face": "(111)", "contact": "V3Pt"}, "name": "V₃Pt on Ge(111)", "semiconductor": "Ge", "semiconductor_face": "(111)", "contact": "V3Pt", "contact_structure": "relaxed from COD 1538794", "contact_space_group": "Pm-3n", "spin": "none, so any magnetic order is left out", "terminating_element": null, "segregated_element": null, "method": "Periodic cells of alternating semiconductor and contact, each with two interfaces and its own orientation of the contact, which takes the strain. The learned potential PET-MAD chose each cell's endings and arrangement. Our DFT code then relaxed all but the semiconductor's middle in r²SCAN (PAW, 480 eV). A barrier joins r²SCAN's Fermi level to the bulk's HSE06 band edges through the electrostatic potential in that middle, with spin–orbit coupling in the valence edge. It and the interface energy are means of the cell's two interfaces. The interface energy is against the bulk semiconductor and the strained contact, whose strain energy is the learned potential's, at the chemical potentials given, which are in the middle of any range that is left free, and against the pure element for any added atoms. That with no reservoir has each cell at the potentials that favour it least, of those that the two crystals allow. A relaxation has settled once its forces are under 0.12 eV/Å and the next step promises under 0.03 eV, or once they are under 0.35 eV/Å and two steps have gained under 0.03 eV.", "check_against_measurements": {"summary": "This method failed its comparison with measurements on such contacts. Against published barriers of 12 compound contacts on Si and Ge, half of them sputtered nitrides and most with one reading, it was 0.30 eV off (root mean square). The difference between two contacts was 0.36 eV off, which is worse than the 0.26 eV of predicting none, and had the right sign in only 7 of 18 pairs that differ by 0.2 eV or more. Three of the nitrides, including the worst miss, had an amorphous layer at the interface, which the calculation lacks, but it fails without them too. SiGe and interface energies are unchecked. So these values are this method's, and aren't known to be a real contact's.", "properties": {}}, "known_limit": "In the comparison with measurements, six of the seven contacts on Ge whose electron barriers were calculated under 0.35 eV measure 0.49 to 0.60 eV. So a low calculated electron barrier on Ge, or a high one for holes, is probably not a real contact's.", "notes": ["every interface is clean and at 0 K; the search lets the outer 3 to 4 Å of each crystal mix, which for a reactive metal can take up most or all of the contact, as that may be only 11 Å thick", "the search is short and can miss the lowest arrangement, and the barriers have no image lowering or band bending", "the k-mesh is shifted to leave out the zone's centre, so states at a band's very edge aren't sampled; a negative barrier means that the Fermi level lies in the band, and its size is rough", "VASP supplied the band edges' small steps from the k-mesh to the true extrema, and the spin–orbit shift"], "caution": "Some of these results are doubtful; see the notes after them.", "electron_barrier_eV": 0.41, "hole_barrier_eV": 0.24, "hse06_band_gap_eV": 0.65, "interface_energy_J_per_m2": 0.79, "interface_energy_with_no_reservoir_J_per_m2": 1.07, "values_are": "means over the cells", "cells_without_a_result": 0, "barrier_standard_error_eV": 0.16, "barrier_standard_error_is": "from these cells' scatter", "chemical_potentials_against_the_elements_eV": {"Ge": 0.0, "V": -0.32, "Pt": -0.97}, "cells": [{"contact_face": "(111)", "contact_strains_percent": [2.8, 2.8], "area_angstrom2": 41.8, "formula": "Ge42Pt13V30", "electron_barrier_eV": 0.24, "hole_barrier_eV": 0.41, "interface_energy_J_per_m2": 0.77, "depth_of_the_deepest_atom_whose_bonding_differs_from_the_bulks_angstrom": 4.1, "k_mesh": [4, 4, 1], "largest_force_eV_per_angstrom": 0.109, "relaxation_settled": true, "thickest_mixed_layer_angstrom": 0.7, "contact_atoms": 43, "contact_atoms_over_3.6_angstrom_from_the_semiconductors": 25, "structure_from_the_learned_potential": {"lattice_angstrom": [[0.0, 6.951, 0.0], [-6.02, -3.476, 0.0], [1.81, 1.22, 36.899]], "species": ["Pt", "V", "V", "V", "Pt", "V", "V", "V", "Pt", "Ge", "Ge", "Ge", "Pt", "Ge", "Ge", "Ge", "Ge", "Ge", "Ge", "Ge", "Ge", "Ge", "Ge", "Ge", "Ge", "Ge", "Ge", "Ge", "Ge", "Ge", "Ge", "Ge", "Ge", "Ge", "Ge", "Ge", "Ge", "Ge", "Ge", "Ge", "Ge", "Ge", "Ge", "Ge", "Ge", "Ge", "Ge", "Ge", "Ge", "Pt", "Ge", "Ge", "Ge", "Pt", "V", "V", "V", "Pt", "V", "V", "V", "Pt", "V", "V", "V", "Pt", "V", "V", "V", "Pt", "V", "V", "V", "Pt", "V", "V", "V", "Pt", "V", "V", "V", "Pt", "V", "V", "V"], "cartesian_positions_angstrom": [[-1.881, 1.282, -14.457], [-5.455, -3.05, -13.779], [-3.85, -0.398, -13.77], [-2.358, 3.833, -13.777], [-5.896, 1.289, -12.74], [-0.353, 2.153, -12.488], [-3.381, 2.164, -12.463], [-1.907, -0.45, -12.455], [-3.896, 4.761, -11.872], [-5.754, 3.339, -11.132], [-1.738, 3.873, -11.137], [-4.173, 0.131, -11.115], [-1.826, 1.354, -10.43], [0.01, 6.899, -8.645], [-1.989, 3.485, -8.649], [-4.083, -0.009, -8.626], [-2.033, 1.122, -7.811], [-4.027, 4.615, -7.821], [-0.022, 4.618, -7.762], [-2.007, 1.158, -5.325], [-4.013, -2.317, -5.325], [0.0, 4.634, -5.325], [0.0, 2.317, -4.506], [-2.007, 5.793, -4.506], [-4.013, 2.317, -4.506], [0.0, 2.317, -2.048], [-2.007, -1.158, -2.048], [-4.013, 2.317, -2.048], [-4.013, 0.0, -1.229], [0.0, 6.951, -1.229], [-2.007, 3.476, -1.229], [-4.013, 0.0, 1.229], [0.0, 0.0, 1.229], [-2.007, 3.476, 1.229], [-2.007, 1.158, 2.048], [-4.013, 4.634, 2.048], [0.0, 4.634, 2.048], [-2.007, 1.158, 4.506], [-4.013, -2.317, 4.506], [0.0, 4.634, 4.506], [0.0, 2.317, 5.325], [-2.007, 5.793, 5.325], [-4.013, 2.317, 5.325], [-2.01, 5.757, 7.76], [-4.008, 2.289, 7.82], [-6.002, -1.212, 7.81], [-0.036, 6.877, 8.622], [-3.969, -0.024, 8.64], [-2.009, 3.488, 8.644], [-0.112, 2.592, 10.426], [-0.221, 6.886, 11.108], [-3.78, 0.173, 11.124], [-2.247, 3.926, 11.13], [-4.088, 2.494, 11.867], [-4.602, -1.864, 12.445], [-1.582, 1.645, 12.453], [-0.056, 4.26, 12.479], [-2.079, -0.972, 12.733], [-5.62, 3.433, 13.764], [-2.513, 3.364, 13.77], [-4.119, 0.714, 13.773], [-0.068, 2.502, 14.451], [-0.627, 5.141, 15.009], [-3.527, -1.808, 15.005], [-2.073, 0.699, 15.006], [-4.082, 2.504, 15.747], [-1.603, 3.371, 16.43], [-4.57, -0.078, 16.43], [-0.05, 0.74, 16.433], [-2.075, -0.972, 17.11], [-2.562, 1.625, 17.763], [-5.605, 1.627, 17.765], [-4.08, 4.259, 17.768], [-0.069, 2.505, 18.446], [-3.596, -0.091, 19.125], [-0.556, -0.093, 19.128], [-2.076, 4.223, 19.13], [-4.082, 2.504, 19.783], [-4.555, -1.839, 20.461], [-1.589, 1.607, 20.46], [-0.086, 4.264, 20.464], [-2.075, -0.971, 21.145], [-5.532, 3.344, 21.884], [-2.635, 3.341, 21.887], [-4.085, 0.83, 21.884]]}, "structure_relaxed_in_r2scan": {"lattice_angstrom": [[0.0, 6.951, 0.0], [-6.02, -3.476, 0.0], [1.809, 1.188, 36.838]], "species": ["Pt", "V", "V", "V", "Pt", "V", "V", "V", "Pt", "Ge", "Ge", "Ge", "Pt", "Ge", "Ge", "Ge", "Ge", "Ge", "Ge", "Ge", "Ge", "Ge", "Ge", "Ge", "Ge", "Ge", "Ge", "Ge", "Ge", "Ge", "Ge", "Ge", "Ge", "Ge", "Ge", "Ge", "Ge", "Ge", "Ge", "Ge", "Ge", "Ge", "Ge", "Ge", "Ge", "Ge", "Ge", "Ge", "Ge", "Pt", "Ge", "Ge", "Ge", "Pt", "V", "V", "V", "Pt", "V", "V", "V", "Pt", "V", "V", "V", "Pt", "V", "V", "V", "Pt", "V", "V", "V", "Pt", "V", "V", "V", "Pt", "V", "V", "V", "Pt", "V", "V", "V"], "cartesian_positions_angstrom": [[-1.88, 1.314, -14.433], [-5.452, -3.066, -13.75], [-3.895, -0.354, -13.751], [-2.334, 3.889, -13.761], [-5.894, 1.3, -12.733], [-0.339, 2.144, -12.445], [-3.369, 2.177, -12.455], [-1.911, -0.434, -12.43], [-3.888, 4.785, -11.864], [-5.732, 3.339, -11.123], [-1.716, 3.901, -11.14], [-4.166, 0.156, -11.084], [-1.876, 1.382, -10.407], [-0.01, 6.869, -8.648], [-2.006, 3.47, -8.658], [-4.111, -0.032, -8.609], [-2.046, 1.083, -7.805], [-4.042, 4.588, -7.824], [-0.037, 4.585, -7.75], [-2.007, 1.158, -5.325], [-4.013, -2.317, -5.325], [0.0, 4.634, -5.325], [0.0, 2.317, -4.506], [-2.007, 5.793, -4.506], [-4.013, 2.317, -4.506], [0.0, 2.317, -2.048], [-2.007, -1.158, -2.048], [-4.013, 2.317, -2.048], [-4.013, 0.0, -1.229], [0.0, 6.951, -1.229], [-2.007, 3.476, -1.229], [-4.013, 0.0, 1.229], [0.0, 0.0, 1.229], [-2.007, 3.476, 1.229], [-2.007, 1.158, 2.048], [-4.013, 4.634, 2.048], [0.0, 4.634, 2.048], [-2.007, 1.158, 4.506], [-4.013, -2.317, 4.506], [0.0, 4.634, 4.506], [0.0, 2.317, 5.325], [-2.007, 5.793, 5.325], [-4.013, 2.317, 5.325], [-1.981, 5.755, 7.752], [-3.988, 2.281, 7.825], [-5.969, -1.221, 7.81], [-0.003, 6.862, 8.622], [-3.928, -0.038, 8.642], [-1.982, 3.49, 8.663], [-0.135, 2.617, 10.422], [-0.24, 6.912, 11.096], [-3.769, 0.19, 11.12], [-2.266, 3.946, 11.146], [-4.102, 2.504, 11.882], [-4.617, -1.86, 12.431], [-1.59, 1.663, 12.438], [-0.052, 4.261, 12.497], [-2.079, -0.979, 12.741], [-5.65, 3.403, 13.764], [-2.522, 3.404, 13.768], [-4.075, 0.698, 13.767], [-0.066, 2.49, 14.445], [-0.594, 5.1, 14.988], [-3.567, -1.829, 14.994], [-2.059, 0.731, 14.977], [-4.081, 2.486, 15.722], [-1.601, 3.382, 16.425], [-4.581, -0.099, 16.424], [-0.062, 0.735, 16.422], [-2.083, -0.965, 17.085], [-2.571, 1.622, 17.759], [-5.609, 1.636, 17.758], [-4.084, 4.252, 17.76], [-0.072, 2.499, 18.43], [-3.593, -0.1, 19.095], [-0.553, -0.113, 19.098], [-2.078, 4.225, 19.097], [-4.081, 2.49, 19.77], [-4.558, -1.858, 20.431], [-1.584, 1.621, 20.431], [-0.076, 4.262, 20.437], [-2.078, -0.96, 21.13], [-5.565, 3.378, 21.876], [-2.6, 3.354, 21.863], [-4.104, 0.787, 21.867]]}}, {"contact_face": "(100)", "contact_strains_percent": [2.8, -1.1], "area_angstrom2": 69.7, "formula": "Ge75Pt19V57", "electron_barrier_eV": 0.57, "hole_barrier_eV": 0.08, "interface_energy_J_per_m2": 0.82, "k_mesh": [4, 4, 1], "largest_force_eV_per_angstrom": 0.112, "relaxation_settled": true, "thickest_mixed_layer_angstrom": 2.4, "contact_atoms": 76, "contact_atoms_over_3.6_angstrom_from_the_semiconductors": 47, "structure_from_the_learned_potential": {"lattice_angstrom": [[0.0, 6.951, 0.0], [-10.033, -3.476, 0.0], [-2.857, -3.305, 38.734]], "species": ["V", "V", "V", "Pt", "Pt", "V", "V", "V", "V", "V", "Pt", "V", "V", "V", "V", "Ge", "Ge", "Ge", "Pt", "Ge", "Ge", "Ge", "Ge", "Ge", "Ge", "Ge", "Ge", "Ge", "Ge", "Ge", "Ge", "Ge", "Ge", "Ge", "Ge", "Ge", "Ge", "Ge", "Ge", "Ge", "Ge", "Ge", "Ge", "Ge", "Ge", "Ge", "Ge", "Ge", "Ge", "Ge", "Ge", "Ge", "Ge", "Ge", "Ge", "Ge", "Ge", "Ge", "Ge", "Ge", "Ge", "Ge", "Ge", "Ge", "Ge", "Ge", "Ge", "Ge", "Ge", "Ge", "Ge", "Ge", "Ge", "Ge", "Ge", "Ge", "Ge", "Ge", "Ge", "Ge", "Ge", "Ge", "Ge", "Ge", "Ge", "Ge", "Ge", "Pt", "Ge", "Ge", "Ge", "V", "V", "V", "V", "V", "V", "V", "V", "V", "Ge", "Pt", "Pt", "V", "V", "V", "V", "V", "V", "V", "V", "V", "Pt", "Pt", "Pt", "V", "V", "V", "V", "V", "V", "Pt", "Pt", "Pt", "V", "V", "V", "V", "V", "V", "V", "V", "V", "V", "V", "V", "Pt", "Pt", "Pt", "V", "V", "V", "V", "V", "V", "Pt", "Pt", "Pt", "V", "V", "V"], "cartesian_positions_angstrom": [[-8.34, 1.894, -14.558], [-1.671, 1.884, -14.543], [-4.986, -1.572, -14.52], [-10.019, 0.177, -13.568], [-6.631, 3.601, -13.559], [-0.802, 6.297, -13.481], [-4.119, 2.736, -13.409], [-2.538, 4.502, -13.433], [-5.819, 1.03, -13.401], [-9.199, -2.414, -13.422], [-3.311, 0.116, -13.364], [-7.489, -0.696, -13.338], [-8.35, 1.931, -12.283], [-1.601, 1.917, -12.239], [-5.086, -1.571, -12.181], [-0.936, 4.765, -11.427], [-7.496, -2.564, -11.347], [-9.274, -0.56, -11.216], [-5.706, 2.692, -11.111], [-3.84, 0.837, -11.058], [-3.334, 3.697, -11.05], [-0.096, 0.186, -11.04], [-6.62, 0.292, -10.995], [-7.965, -0.068, -8.75], [-2.118, 3.484, -8.738], [-5.968, 3.354, -8.706], [-4.009, 0.01, -8.628], [-10.032, -3.449, -8.561], [-10.035, 1.122, -7.873], [-7.95, -2.366, -7.821], [-4.053, 4.629, -7.775], [-2.03, 1.184, -7.779], [-6.02, 1.119, -7.728], [-8.027, -2.317, -5.325], [-4.013, 4.634, -5.325], [-6.02, 1.158, -5.325], [0.0, 4.634, -5.325], [-2.007, 1.158, -5.325], [-6.02, -1.158, -4.506], [-2.007, 5.793, -4.506], [-4.013, 2.317, -4.506], [-8.027, 2.317, -4.506], [0.0, 2.317, -4.506], [-6.02, -1.158, -2.048], [-2.007, 5.793, -2.048], [-4.013, 2.317, -2.048], [-8.027, 2.317, -2.048], [0.0, 2.317, -2.048], [-4.013, 0.0, -1.229], [0.0, 6.951, -1.229], [-2.007, 3.476, -1.229], [-6.02, 3.476, -1.229], [-8.027, 0.0, -1.229], [-4.013, 0.0, 1.229], [0.0, 6.951, 1.229], [-2.007, 3.476, 1.229], [-6.02, 3.476, 1.229], [-8.027, 0.0, 1.229], [-2.007, 1.158, 2.048], [-8.027, -2.317, 2.048], [0.0, 4.634, 2.048], [-4.013, 4.634, 2.048], [-6.02, 1.158, 2.048], [-2.007, 1.158, 4.506], [-8.027, -2.317, 4.506], [0.0, 4.634, 4.506], [-4.013, 4.634, 4.506], [-6.02, 1.158, 4.506], [0.0, 2.317, 5.325], [-6.02, -1.158, 5.325], [-8.027, 2.317, 5.325], [-2.007, 5.793, 5.325], [-4.013, 2.317, 5.325], [-2.011, 5.764, 7.713], [-8.069, 2.308, 7.795], [-0.047, 2.253, 7.81], [-6.014, -1.084, 7.831], [-4.013, 2.33, 7.822], [-6.055, 3.517, 8.552], [-0.063, 6.869, 8.669], [-2.034, 3.506, 8.676], [-3.897, 0.02, 8.716], [-8.121, 0.002, 8.732], [-9.518, 0.479, 10.961], [-2.752, 0.482, 10.99], [-6.005, 3.823, 11.013], [-2.251, 4.507, 11.082], [-0.403, 6.339, 11.076], [-6.892, -0.373, 11.191], [-8.653, -2.385, 11.318], [-5.18, 1.452, 11.4], [-1.054, 2.106, 12.105], [-4.51, -1.371, 12.132], [-7.823, 2.095, 12.292], [-8.678, -0.53, 13.306], [-2.066, -0.604, 13.339], [-0.367, 4.632, 13.354], [-6.983, -2.236, 13.386], [-3.582, 1.204, 13.411], [-5.352, 3.007, 13.447], [-2.878, 3.725, 13.433], [-9.564, -3.176, 13.526], [-6.137, 0.343, 13.543], [-1.198, 2.096, 14.488], [-4.448, -1.458, 14.508], [-7.847, 2.062, 14.53], [-7.005, -0.567, 15.798], [-3.674, 2.909, 15.772], [-0.336, 6.395, 15.802], [-8.705, -2.257, 15.772], [-5.33, 1.203, 15.817], [-1.993, 4.677, 15.708], [-9.51, 0.318, 15.738], [-6.194, 3.808, 15.789], [-2.826, 0.314, 15.772], [-1.16, 2.064, 16.956], [-7.856, 2.058, 16.968], [-4.504, -1.418, 16.969], [-8.695, -0.556, 18.156], [-5.35, 2.923, 18.168], [-1.999, -0.564, 18.153], [-9.515, -3.146, 18.169], [-6.179, 0.323, 18.176], [-2.825, 3.805, 18.138], [-0.317, 4.676, 18.134], [-7.011, -2.27, 18.177], [-3.658, 1.205, 18.157], [-1.162, 2.063, 19.341], [-7.848, 2.063, 19.364], [-4.503, -1.417, 19.348], [-7.005, -0.557, 20.552], [-3.658, 2.931, 20.532], [-0.312, 6.4, 20.543], [-8.69, -2.271, 20.565], [-5.347, 1.211, 20.546], [-1.998, 4.687, 20.527], [-9.524, 0.332, 20.531], [-6.179, 3.804, 20.563], [-2.831, 0.326, 20.531], [-1.154, 2.06, 21.739], [-7.848, 2.066, 21.758], [-4.508, -1.414, 21.748], [-8.672, -0.572, 22.886], [-5.349, 2.929, 22.947], [-1.987, -0.566, 22.901], [-9.527, -3.157, 22.964], [-6.179, 0.329, 22.935], [-2.818, 3.812, 22.918], [-0.313, 4.69, 22.925], [-7.0, -2.28, 22.982], [-3.678, 1.22, 22.89]]}, "structure_relaxed_in_r2scan": {"lattice_angstrom": [[0.0, 6.951, 0.0], [-10.033, -3.476, 0.0], [-2.807, -3.285, 38.672]], "species": ["V", "V", "V", "Pt", "Pt", "V", "V", "V", "V", "V", "Pt", "V", "V", "V", "V", "Ge", "Ge", "Ge", "Pt", "Ge", "Ge", "Ge", "Ge", "Ge", "Ge", "Ge", "Ge", "Ge", "Ge", "Ge", "Ge", "Ge", "Ge", "Ge", "Ge", "Ge", "Ge", "Ge", "Ge", "Ge", "Ge", "Ge", "Ge", "Ge", "Ge", "Ge", "Ge", "Ge", "Ge", "Ge", "Ge", "Ge", "Ge", "Ge", "Ge", "Ge", "Ge", "Ge", "Ge", "Ge", "Ge", "Ge", "Ge", "Ge", "Ge", "Ge", "Ge", "Ge", "Ge", "Ge", "Ge", "Ge", "Ge", "Ge", "Ge", "Ge", "Ge", "Ge", "Ge", "Ge", "Ge", "Ge", "Ge", "Ge", "Ge", "Ge", "Ge", "Pt", "Ge", "Ge", "Ge", "V", "V", "V", "V", "V", "V", "V", "V", "V", "Ge", "Pt", "Pt", "V", "V", "V", "V", "V", "V", "V", "V", "V", "Pt", "Pt", "Pt", "V", "V", "V", "V", "V", "V", "Pt", "Pt", "Pt", "V", "V", "V", "V", "V", "V", "V", "V", "V", "V", "V", "V", "Pt", "Pt", "Pt", "V", "V", "V", "V", "V", "V", "Pt", "Pt", "Pt", "V", "V", "V"], "cartesian_positions_angstrom": [[-8.389, 1.859, -14.584], [-1.712, 1.856, -14.587], [-5.041, -1.617, -14.566], [-10.053, 0.135, -13.537], [-6.677, 3.557, -13.571], [-0.892, 6.222, -13.384], [-4.21, 2.696, -13.44], [-2.554, 4.487, -13.313], [-5.883, 1.013, -13.359], [-9.255, -2.444, -13.404], [-3.378, 0.087, -13.408], [-7.523, -0.732, -13.28], [-8.417, 1.915, -12.281], [-1.658, 1.809, -12.289], [-5.151, -1.564, -12.236], [-0.967, 4.644, -11.294], [-7.538, -2.587, -11.356], [-9.323, -0.687, -11.159], [-5.774, 2.71, -11.068], [-3.938, 0.799, -11.059], [-3.399, 3.574, -11.056], [-0.162, 0.149, -11.05], [-6.679, 0.304, -10.972], [-7.934, -0.024, -8.674], [-2.11, 3.536, -8.74], [-5.971, 3.4, -8.66], [-3.991, 0.046, -8.626], [-10.018, -3.429, -8.573], [-10.03, 1.149, -7.865], [-7.95, -2.342, -7.807], [-4.046, 4.668, -7.779], [-2.004, 1.217, -7.798], [-5.986, 1.158, -7.718], [-8.027, -2.317, -5.325], [-4.013, 4.634, -5.325], [-6.02, 1.158, -5.325], [0.0, 4.634, -5.325], [-2.007, 1.158, -5.325], [-6.02, -1.158, -4.506], [-2.007, 5.793, -4.506], [-4.013, 2.317, -4.506], [-8.027, 2.317, -4.506], [0.0, 2.317, -4.506], [-6.02, -1.158, -2.048], [-2.007, 5.793, -2.048], [-4.013, 2.317, -2.048], [-8.027, 2.317, -2.048], [0.0, 2.317, -2.048], [-4.013, 0.0, -1.229], [0.0, 6.951, -1.229], [-2.007, 3.476, -1.229], [-6.02, 3.476, -1.229], [-8.027, 0.0, -1.229], [-4.013, 0.0, 1.229], [0.0, 6.951, 1.229], [-2.007, 3.476, 1.229], [-6.02, 3.476, 1.229], [-8.027, 0.0, 1.229], [-2.007, 1.158, 2.048], [-8.027, -2.317, 2.048], [0.0, 4.634, 2.048], [-4.013, 4.634, 2.048], [-6.02, 1.158, 2.048], [-2.007, 1.158, 4.506], [-8.027, -2.317, 4.506], [0.0, 4.634, 4.506], [-4.013, 4.634, 4.506], [-6.02, 1.158, 4.506], [0.0, 2.317, 5.325], [-6.02, -1.158, 5.325], [-8.027, 2.317, 5.325], [-2.007, 5.793, 5.325], [-4.013, 2.317, 5.325], [-2.007, 5.781, 7.71], [-8.038, 2.317, 7.808], [-0.015, 2.256, 7.822], [-5.976, -1.085, 7.82], [-4.002, 2.35, 7.825], [-6.036, 3.531, 8.575], [-0.05, 6.861, 8.633], [-2.005, 3.514, 8.663], [-3.887, 0.045, 8.71], [-8.062, -0.013, 8.696], [-9.577, 0.475, 10.953], [-2.758, 0.416, 11.001], [-6.012, 3.811, 11.043], [-2.24, 4.544, 11.046], [-0.379, 6.355, 11.046], [-6.931, -0.446, 11.143], [-8.672, -2.392, 11.313], [-5.237, 1.374, 11.327], [-1.069, 2.081, 12.17], [-4.494, -1.423, 12.196], [-7.821, 2.091, 12.276], [-8.702, -0.535, 13.27], [-2.071, -0.656, 13.368], [-0.362, 4.606, 13.345], [-7.022, -2.241, 13.399], [-3.603, 1.225, 13.321], [-5.316, 2.986, 13.378], [-2.862, 3.711, 13.42], [-9.57, -3.202, 13.528], [-6.173, 0.325, 13.533], [-1.212, 2.079, 14.527], [-4.435, -1.476, 14.526], [-7.857, 2.047, 14.557], [-7.003, -0.579, 15.774], [-3.7, 2.878, 15.75], [-0.347, 6.394, 15.783], [-8.722, -2.282, 15.75], [-5.344, 1.183, 15.771], [-2.002, 4.685, 15.696], [-9.516, 0.313, 15.73], [-6.193, 3.79, 15.748], [-2.85, 0.317, 15.76], [-1.156, 2.056, 16.957], [-7.848, 2.056, 16.979], [-4.512, -1.432, 16.973], [-8.693, -0.564, 18.126], [-5.348, 2.918, 18.124], [-2.007, -0.568, 18.112], [-9.528, -3.163, 18.152], [-6.18, 0.314, 18.155], [-2.83, 3.791, 18.126], [-0.329, 4.66, 18.106], [-7.017, -2.286, 18.136], [-3.674, 1.195, 18.125], [-1.159, 2.05, 19.318], [-7.854, 2.049, 19.333], [-4.511, -1.421, 19.324], [-7.008, -0.576, 20.537], [-3.66, 2.911, 20.517], [-0.32, 6.378, 20.528], [-8.692, -2.283, 20.53], [-5.347, 1.204, 20.526], [-2.012, 4.676, 20.513], [-9.531, 0.322, 20.491], [-6.175, 3.791, 20.517], [-2.835, 0.319, 20.494], [-1.17, 2.056, 21.68], [-7.859, 2.057, 21.704], [-4.501, -1.41, 21.698], [-8.666, -0.578, 22.838], [-5.35, 2.921, 22.917], [-1.995, -0.557, 22.873], [-9.524, -3.16, 22.938], [-6.162, 0.331, 22.917], [-2.835, 3.791, 22.907], [-0.32, 4.662, 22.897], [-7.012, -2.286, 22.916], [-3.677, 1.206, 22.891]]}}], "notes_on_the_results": {"notes": ["at electron barriers under 0.28 eV the Fermi level is inside r²SCAN's own conduction band, whose electrons may hold the barrier up", "in 1 of its 2 cells the two crystals have mixed, so the interface isn't abrupt: the barrier there is that of the mixed layer found, and not of the contact's own crystal and face, and the interface energy includes the heat of that reaction, as far as this thin cell and short search let it go", "the search could add or remove atoms at the chemical potentials given, as if from a reservoir, and the interface energy includes what that gained; had the two crystals been their only source, with pure elements left over, the same cells would give 1.07 J/m², or less if those elements reacted in turn"]}, "run_times": ["structure search with the learned potential PET-MAD, 2 runs (85 to 151 atoms): 417 to 925 s each on 16 vCPUs (AMD EPYC, Intel Xeon).", "r²SCAN relaxation in our DFT code, 2 runs (85 to 151 atoms): 52 to 456 s each on 16 vCPUs (AMD EPYC, Intel Xeon).", "r²SCAN single point in our DFT code (85 atoms): 222 s on 16 vCPUs (AMD EPYC).", "r²SCAN single point in our DFT code (151 atoms): 197 s on 60 vCPUs (AMD EPYC)."]}